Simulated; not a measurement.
{"formula": "Ba3ZnP3", "space_group": "Cmce", "property": "band gap", "method": {"name": "HSE06, without phonons or spin–orbit coupling", "program": "dft", "known_error": "In our tests HSE06 closed several narrow gaps, of up to 0.3 eV, and an optical one of 0.75 eV. A zero can also be false where the real crystal has a lower symmetry."}, "caution": "Some of these results are doubtful; see the notes after them.", "values": {"band_gap_eV": 0.0, "sizes_of_the_largest_moments_within_atomic_spheres_μB": {"P": 0.19}}, "structure": {"cell": {"a": 19.409, "b": 6.644, "c": 13.077}, "sites": [["Ba", "8f", 0, 0.1856, 0.1491], ["Ba", "16g", 0.1729, 0.1965, 0.8699], ["Zn", "8d", 0.4182, 0, 0], ["P", "8f", 0, 0.204, 0.4016], ["P", "16g", 0.1577, 0.1926, 0.6147]], "relaxed_in": "r²SCAN+rVV10", "starting_structure": "a calculated one from the Alexandria database"}, "ground_state": {"method": "r²SCAN+rVV10", "program": "dft", "energy_above_hull_meV_per_atom": 93, "band_gap_eV": 0.0, "magnetic_order": "ferromagnetic", "kind_of_order_is_decided_in_this_method": false}, "notes_on_the_results": {"notes": ["It isn't counted as a half-metal in HSE06: the majority spin has a gap of 1.45 eV, but the Fermi level lies at or beyond its lower edge.", "HSE06's run for the gap ends with other moments than the ground state's: the net moment per formula unit goes from 0.58 to 0.97 μB.", "The remaining notes are on the crystal's structure and ground state.", "The magnetic order is undecided, since the lowest states are too close to rank with confidence. DFT often gives a metal weak moments that the real one lacks, so this one's may not be real.", "The ground state's Fermi level lies about 0.3 eV below a gap of about 0.8 eV, with 4 holes between them for every 28 atoms."]}, "run_times": {"this_property": ["HSE06 single point with band energies (28 atoms, 12 k-points, bands at 9 k-points, spin-polarised): 1.9 min on 32 vCPUs (Intel Xeon)."]}}